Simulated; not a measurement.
{"formula": "Ti2Ru5AlB2", "space_group": "P4/mbm", "property": "electric field gradients and quadrupole couplings", "method": {"name": "r²SCAN", "program": "dft", "known_error": "In our tests on 74 crystals, 83 quadrupole couplings of various elements lay typically 10% from the measured ones, and within 25% four times in five, though small ones can be far off."}, "notes": ["The gradients are for atoms at rest. Vzz is the tensor's principal value of largest size. A coupling is the size of eQVzz/h, for the isotope's tabulated quadrupole moment Q (Stone, IAEA, INDC(NDS)-0833, 2021). A site's number counts its element's sites in the structure's order."], "caution": "Some of these results are doubtful; see the notes after them.", "structure": {"cell": {"a": 9.138, "c": 2.977}, "sites": [["Ti", "4g", 0.1748, 0.6748, 0], ["Ru", "2c", 0, 0.5, 0.5], ["Ru", "8j", 0.0725, 0.213, 0.5], ["Al", "2a", 0, 0, 0], ["B", "4g", 0.3741, 0.8741, 0]], "relaxed_in": "r²SCAN", "starting_structure": "a calculated one from the Alexandria database"}, "values": {"sites": {"Ti": {"Vzz_1e21_V_per_m2": -1.73, "asymmetry": 0.11, "isotope": "49Ti", "quadrupole_coupling_size_MHz": 10.3, "highest_NQR_line_MHz": 2.21}, "Ru1": {"Vzz_1e21_V_per_m2": -6.44, "asymmetry": 0.53, "isotope": "101Ru", "quadrupole_coupling_size_MHz": 71.7, "highest_NQR_line_MHz": 20.5}, "Ru2": {"Vzz_1e21_V_per_m2": -2.85, "asymmetry": 0.71, "isotope": "101Ru", "quadrupole_coupling_size_MHz": 31.7, "highest_NQR_line_MHz": 8.81}, "Al": {"Vzz_1e21_V_per_m2": 0.65, "asymmetry": 0.0, "Vzz_axis": "along c", "isotope": "27Al", "quadrupole_coupling_size_MHz": 2.32, "highest_NQR_line_MHz": 0.696}, "B": {"Vzz_1e21_V_per_m2": 0.17, "asymmetry": 0.17, "isotope": "11B", "quadrupole_coupling_size_MHz": 0.169, "highest_NQR_line_MHz": 0.085}}}, "ground_state": {"method": "r²SCAN", "program": "dft", "energy_above_hull_meV_per_atom": 0, "magnetic_order": "none"}, "notes_on_the_results": {"notes": ["By Löwdin's projections, Al's p orbital along the axis of Vzz holds 0.72 electrons, and the two across it 0.83 each on average. These counts move charge from anions to cations, so they compare only between sites with like neighbours, and to about 0.03 electron. In our tests an imbalance of under 0.2 electron followed the gradient poorly.", "At Ti, Ru1, Ru2 and B, a coarser mesh of k-points may change the gradient by up to a quarter, or by 0.04 × 10²¹ V/m² where it is small."]}, "run_times": {"this_property": ["r²SCAN single point with electric field gradients, 2 runs (20 atoms): 12 s (352 k-points) and 18 s (750 k-points) on 16 vCPUs (AMD EPYC).", "r²SCAN single point (20 atoms, 352 k-points): 17 s on 16 vCPUs (AMD EPYC).", "Together these used 13 vCPU-minutes."]}}